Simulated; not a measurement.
{"formula": "AcBi2O4At", "space_group": "P4/mmm", "property": "refractive index and optical absorption", "method": {"name": "r²SCAN by independent particles, moved to HSE06's gap, without excitons, local fields, phonons or spin–orbit coupling", "program": "dft", "known_error": "In our test on PbTe, whose gap spin–orbit coupling nearly closes, this method falsely made it a solar cell of 28% efficiency."}, "notes": ["If p, d or f levels of Bi and At form a band edge, spin–orbit coupling mixes them, which can shrink the spread between polarisations.", "The onsets share the error of HSE06's gap. In our tests on 56 compounds of Tl, Pb or Bi, HSE06 without spin–orbit coupling missed the measured gap by 0.5 eV on average, and was usually too wide.", "The remaining notes are on the crystal's structure and ground state.", "Nearly all the compounds of At from which the hull is built are copies of like elements' compounds, so a missing competing phase is likelier than usual.", "Spin–orbit coupling, left out unless a result names it, is strong in At. In our r²SCAN tests it raised four astatides' formation energies by 0.2 eV per At atom, lowered KAtF₄'s by as much, and narrowed the astatides' gaps by up to 0.9 eV.", "The ground state's two gaps alone don't show whether spin–orbit coupling has inverted the bands.", "With spin–orbit coupling a gap in r²SCAN is usually too narrow, unless the bands are inverted, so it needn't be nearer the real one than the gap without."], "caution": "Some of these results are doubtful; see the notes after them.", "values": {"refractive_index_at_long_wavelengths": 2.57, "electronic_permittivity": 6.62, "refractive_index_at_589_nm": 2.71, "refractive_index_at_589_nm_by_polarisation": {"across c": 2.78, "along c": 2.58}, "birefringence_at_long_wavelengths": 0.26, "birefringence_at_589_nm": 0.192, "abbe_number": null, "onset_of_direct_absorption_at_1_per_μm_eV": 1.6, "onset_above_band_gap_eV": 0.52, "onset_of_direct_absorption_at_10_per_μm_eV": 3.17, "direct_absorption_at_589_nm_per_μm": 6.0, "efficiency_of_an_ideal_solar_cell_0.5_μm_thick_by_direct_absorption_percent": 17.8}, "structure": {"cell": {"a": 4.073, "c": 10.04}, "sites": [["Bi", "2g", 0, 0, 0.2597], ["Ac", "1c", 0.5, 0.5, 0], ["O", "4i", 0, 0.5, 0.1578], ["At", "1d", 0.5, 0.5, 0.5]], "relaxed_in": "r²SCAN", "starting_structure": "a guess, made by putting other elements into another crystal's structure, with its cell estimated from like compounds, by learned potentials and a fit to DFT's volumes"}, "ground_state": {"method": "r²SCAN", "program": "dft", "energy_above_hull_meV_per_atom": 0, "magnetic_order": "none"}, "notes_on_the_results": {"notes": ["Spin–orbit coupling takes much of HSE06's gap, so this spectrum, which lacks it, may be far from the real one.", "Every transition is moved up by 0.34 eV, which makes the least direct gap 1.58 eV, as in HSE06. The band gap in HSE06 is 1.07 eV, and without phonons nothing is absorbed between the two.", "The transition across r²SCAN's least direct gap, at Γ, is allowed: its Kane energy 2|p|²/m is 4.86 eV, as a mean over polarisations (7.3 across c and 0.00 along c). That is summed over the 2 transitions within about 0.03 eV of the lowest.", "Some polarisation reaches 1 per μm at 1.59 eV, and at 2.67 eV all of them do, a spread of 1.08 eV. By axis, it is first reached at 1.59 eV across c and 2.67 eV along c.", "Up to 9 eV, the mean ε₂, smoothed by 0.1 eV, has peaks of 1.6 at 2.0 eV, 6.8 at 4.0 eV, 9.6 at 5.7 eV and 5.0 at 7.4 eV.", "Light of 589 nm lies above the direct gap, so the index there is the real part of a complex one, which we haven't tested and which can change fast with the wavelength. The mean index doesn't rise from 656 nm to 486, where it is 2.83 and 2.76, so it has no Abbe number.", "Sunlight (AM1.5G) offers 44.8 mA/cm² above the band gap of 1.07 eV, of which a film 500 nm thick on a mirror, with no reflection at its front, absorbs 25.3 by direct transitions. With only the radiative loss of a perfect absorber with that gap, a film's efficiency would be 17.8%. With so indirect a gap a real film also absorbs with a phonon's help, as silicon does, and could be far more efficient.", "Spin–orbit coupling, which is left out, narrows the least direct gap by 1.16 eV, and may move the onsets by as much. The absorption at 589 nm could then be much stronger. A solar cell's efficiency could be far from this one.", "Spin–orbit coupling may invert these bands, which would make this spectrum's edge false.", "The remaining notes are on the crystal's structure and ground state.", "At its size, the gap in r²SCAN is typically 20 to 40% too narrow, by our tests, and can be under half the real one."]}, "run_times": {"this_property": ["HSE06 single point with band energies (8 atoms, 147 k-points, bands at 5 k-points): 25 s on 16 vCPUs (Intel Xeon).", "r²SCAN single point with independent-particle optics, 2 runs (8 atoms, 196 k-points): 14 s (1 k-point for the optics, 24 empty bands) and 3.0 min (45 empty bands, k·p interpolation between the k-points) on 4 vCPUs (Intel Xeon).", "Together these used 19 vCPU-minutes."]}}